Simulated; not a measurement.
{"formula": "CaMg2MoN4", "space_group": "Pmn2_1", "property": "second-order optical susceptibility", "method": {"name": "r²SCAN perturbation theory to third order, for the electrons at low frequency with the ions held", "program": "The DFT code, with our own scripts for the figures over directions", "known_error": "In our tests on 17 crystals with gaps over 1.5 eV in r²SCAN, a main entry was typically 15% from the one measured with infrared light and at worst 3 times it, in NaNO₂, and small entries were far rougher."}, "notes": ["The response has local fields but no excitons, and keeps r²SCAN's own gap, which is about 3.5 eV on its k-mesh, though a mesh can miss the band edges.", "d is half of χ⁽²⁾, in Voigt's notation with x, y and z along a, b and c. Symmetry, and Kleinman's at low frequency, gives the entries that aren't listed, and all change sign in the inverted crystal.", "A powder's d is Kurtz and Perry's root mean square over orientations, which ignores phase matching. The largest d is a size, without its sign.", "The remaining notes are on the crystal's structure and ground state.", "The gap in r²SCAN is typically 20 to 30% too narrow, by our tests."], "structure": {"cell": {"a": 7.186, "b": 5.843, "c": 5.317}, "sites": [["Ca", "2a", 0, 0.1676, 0], ["Mg", "4b", 0.2464, 0.3306, 0.4831], ["Mo", "2a", 0, 0.8128, 0.4731], ["N", "2a", 0, 0.1317, 0.5379], ["N", "2a", 0, 0.7837, 0.1267], ["N", "4b", 0.2117, 0.6689, 0.5936]], "relaxed_in": "r²SCAN", "starting_structure": "a calculated one from the Alexandria database"}, "values": {"powder_d_pm_per_V": 4.67, "largest_d_with_pump_and_harmonic_polarised_alike_pm_per_V": 6.26, "light_polarised_for_that_d": "at θ = 59° from z and φ = 0° from x", "d_pm_per_V": {"d31": 6.06, "d33": -4.56, "d32": 3.6}, "refractive_indices_for_light_polarised": {"along a": 2.233, "along b": 2.186, "along c": 2.243}, "miller_ratio_pm_per_V": 0.077}, "ground_state": {"method": "r²SCAN", "program": "dft", "energy_above_hull_meV_per_atom": 1, "magnetic_order": "none"}, "notes_on_the_results": {"notes": ["Miller's ratio is the powder's d over the cube of the mean linear susceptibility. The run bounds its own numerical error at 0.01 pm/V in an entry of d."]}, "run_times": {"this_property": ["r²SCAN DFPT Raman tensors and χ⁽²⁾ with their ground state (16 atoms, 3×3×3 k-mesh, 48-point k-mesh for the density and further k-points of its own for the field's response): 1.8 min on 16 vCPUs (Intel Xeon)."]}}